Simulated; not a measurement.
{"property": "binding of a point defect to a dislocation", "host": "AlP", "host_structure": "zinc-blende", "dislocation": "30° Shockley partial", "burgers_vector": "1/6⟨112⟩, 2.24 Å long", "line": "⟨110⟩", "glide_plane": "{111}", "core": "Al core", "form": "glide set, with its core atoms paired along the line", "defect": "Cr in place of Al", "series": ["Substitutes for Al, and its vacancy, at the 30° Shockley partial (Al core) in AlP, by defect", "Cr in place of Al at the dislocations of AlP, by dislocation"], "definition": "The defect's energy in the perfect crystal less that at its best place found at the core, each over the same cell without it, so that a positive value means attraction. The defect is defined by the atoms added and removed, and may take any shape. The main value has the Fermi level 55% of the way up each method's own gap, which is about as near to the middle as the clean cores stay neutral in HSE06, and on each side the charge that HSE06 makes stable there, among those found. The cores' own bands keep their filling.", "cell": "A periodic cell of 576 atoms, 15.5 Å long along the line, has two straight dislocations of opposite sign, joined by a ribbon of intrinsic stacking fault. Each lies 19 Å from the nearest other, and the cell was strained to cancel its mean stress, except along the line. The two cores are chemically unlike, and can carry opposite charges, which shifts each one's electrostatic potential. One dislocation takes the defect.", "method": "Plane-wave PAW DFT in our DFT code, at 0 K, with no vibrations or spin–orbit coupling. Every run has a cutoff of 330 eV (the middle of its fade, and below the program's default for many elements) and Gaussian smearing of 0.01 eV. r²SCAN relaxed the structures, at its own lattice. The values in HSE06 and a dielectric-dependent r²SCAN hybrid (13.6% exact exchange, which is 1/ε∞ in r²SCAN) are single points on those. Each supercell's energy follows our DFT code's search for lower electronic states, magnetic ones included. The reference is a perfect supercell of 576 atoms with the same length along the line. Forces are under 0.02 eV/Å, at the k-point (¼, ¼, ¼). Charged cells have Kumagai and Oba's correction, with r²SCAN's static permittivity (a mean of 9.5), and the two cells are aligned by the potential at the atoms farthest from the cores. A charge counts only where our own test finds its carriers bound to the defect, and not spread through the cell or along a core. A carrier that only a hybrid's own relaxation would trap is missed.", "search": "At the core the learned potential PET-OMat made 62 relaxations, from unlike sites and from random leaps. At each charge of the main search another learned potential relaxed 42 starts. DFT relaxed 22 structures: the lowest of those and some sites picked for their strain or bonding, and at other charges its own lowest. The perfect crystal was searched likewise, with 4 in DFT. At the charge +2 at the core, HSE06 was also run on a structure of higher spin (3 P + 2 Al at 2.39–2.95 Å, 0.6 Å from the core's middle), which in r²SCAN has 5 μB and lies 0.10 eV above the best. It isn't used. At the charge 0 at the core, HSE06 was also run on a structure of higher spin (3 P + 1 Al at 2.39–2.81 Å, 0.5 Å from the core's middle), which in r²SCAN has 5 μB and lies 0.02 eV above the best. Each hybrid that ran at that charge takes the lower of the two, which in HSE06 is that structure.", "known_errors": "This kind of calculation missed its small check against measurements. In Si, r²SCAN binds neutral O 44% and neutral B 90% more strongly than measured, and neutral Au 53% more weakly, though measurements average over sites. A weaker check of sites, mostly against images of nitride alloys, passed with 9 of 10: in eight cases in GaN, AlN and diamond (four from one experiment) r²SCAN puts the solute on the observed side of the core, as its size alone would, and in GaN it picks the dislocation that gathers more Al, but not the one that gathers more Mg. Binding energies in other hosts, and the charge levels, are unchecked. In 15 repeats, a cell with 1.8 times the atoms changed r²SCAN's binding by 0.025 eV (3%) on average, and by up to 0.08 eV (20%) for a charged dopant in GaAs. In 5, a longer line changed it by 0.016 eV (1%) on average. In 29 random cases, two searches from different seeds, one twice as wide and neither with exchanges of atoms, gave main values within 0.05 eV in 25. For a vacancy and an interstitial in SiC they differed by 0.6 and 0.7 eV (19 and 66%). In 6 cases the energy at some charge differed by over 0.1 eV, so the other charges and the levels are less sure. On 67 bindings in 14 semiconductors, r²SCAN in VASP differed by 0.024 eV (2%) on average, and at most by 0.18 eV (43%), for Cu in InP. That leaves out five in which VASP ended in another spin state, and those in which it gave no value. In 58 tests of r²SCAN, PBEsol and RPBE on small cells, these settings gave forces within 0.5% of those at 600 eV with the default cores.", "doubts": ["A charged defect's binding here includes the electrostatic potential of a charged line, which depends on the distance to the other core, and in a real crystal on its screening.", "Some of these results are doubtful; see the notes after them."], "charge": {"at_the_core": 1, "in_the_perfect_crystal": 0}, "binding_energy_eV": {"r²SCAN": 0.89, "HSE06": 1.17, "dielectric-dependent r²SCAN hybrid": 1.1}, "agreement": "All find attraction. They span 0.28 eV, or 27% of their mean size.", "by_charge": {"+3": {"r²SCAN at the core": "3 P at 2.35–2.38 Å, 4.0 μB, but not stable while the clean core is neutral, so the core itself may hold these carriers", "r²SCAN in the perfect crystal": "not calculated"}, "+2": {"r²SCAN at the core": "3 P at 2.35–2.38 Å, 3.0 μB, but not stable while the clean core is neutral, so the core itself may hold these carriers", "r²SCAN in the perfect crystal": "not calculated"}, "+1": {"r²SCAN at the core": "3 P at 2.35–2.38 Å, 4.0 μB", "r²SCAN in the perfect crystal": "4 P at 2.32 Å, 2.0 μB", "binding_eV": {"r²SCAN": 1.33, "HSE06": 1.85}}, "0": {"r²SCAN at the core": "3 P + 1 Al at 2.33–2.71 Å, 3.0 μB", "r²SCAN in the perfect crystal": "4 P at 2.36–2.37 Å, 3.0 μB", "binding_eV": {"r²SCAN": 0.61, "HSE06": 0.79}}, "−1": {"r²SCAN at the core": "4 P at 2.42–2.48 Å, 4.0 μB", "r²SCAN in the perfect crystal": "4 P at 2.41 Å, 4.0 μB", "binding_eV": {"r²SCAN": 0.39, "HSE06": 0.42}}, "−2": {"r²SCAN at the core": "not calculated", "r²SCAN in the perfect crystal": "4 P at 2.42 Å, 5.0 μB, and metastable, as freeing carriers to a band gains 0.14 eV"}}, "charge_levels": {"about": "Transitions between the charges that count, in eV above the perfect crystal's valence edge, so with no shallow, hydrogen-like ones. HSE06 has only the charges that r²SCAN makes stable, or nearly so, in or near its gap, at the core or in the crystal. The core's are given only within the window in which the clean core stays neutral, as judged by the clean array's bands and by opening a bond to trap two carriers. Here it's narrowed by a deeper trap, which separate runs found by relaxing a guest's charged form without the guest.", "r²SCAN": {"crystal's_gap": 1.92, "in_the_perfect_crystal": {"+1/0": 0.62, "0/−1": 1.33}, "window": [1.04, 1.85], "at_the_core": {"+1/0": 1.34, "0/−1": 1.55}, "binding_eV_with_the_Fermi_level_at_the_window's_ends": [0.91, 0.39]}, "HSE06": {"crystal's_gap": 2.28, "in_the_perfect_crystal": {"+1/0": 0.57, "0/−1": 1.34}, "window": [1.26, 2.28], "at_the_core": {"+1/0": 1.63, "0/−1": 1.72}, "binding_eV_with_the_Fermi_level_at_the_window's_ends": [1.16, 0.42]}}, "by_place": {"about": "r²SCAN's binding at each unlike place that it relaxed, with the charge 0 there and in the perfect crystal.", "columns": ["x from the core's middle (Å)", "y", "the clean site's volume (% over the crystal's)", "nearest atoms", "binding (eV)"], "rows": [[0.1, 0.4, 3.0, "3 P + 1 Al at 2.33–2.71 Å", 0.61], [0.1, 0.4, 4.0, "3 P + 1 Al at 2.32–2.71 Å", 0.61], [0.0, 0.5, 3.0, "3 P + 1 Al at 2.39–2.81 Å, with 5 μB, for 3 in the crystal", 0.59], [-0.8, 3.3, -4.9, "4 P at 2.33–2.44 Å", 0.51], [1.8, -2.8, 4.5, "4 P at 2.38–2.43 Å", 0.45], [-9.4, -9.2, 0.1, "4 P at 2.36–2.38 Å", 0.02, "between the dislocations"]]}, "structures_in_r²SCAN": {"about": "Of the main states. Atoms are given in Å from the guest, with z along the line, and at the core y normal to {111}. The crystal's nearest neighbours are 2.37 Å apart. A Löwdin charge depends on its basis, and suits only a comparison of the two places.", "clean_core": {"period_ang": 7.75, "in_7.75_ang_of_line": {"rings_of_3_4_5_or_7_atoms": {"5": 3}, "atoms_without_their_four_usual_neighbours": {"Al bonded to 1 Al and 3 P": 2}}, "shortest_and_longest_bonds_ang": {"Al–P": [2.32, 2.46], "Al–Al": [2.59, 2.59]}, "least_and_greatest_bond_angle_deg": [87, 127]}, "at_the_core": {"ang_from_the_core's_middle": 0.4, "side": "level with its middle", "clean_site's_Voronoi_volume_percent_over_the_crystal's": 3.0, "clean_site's_neighbours": {"Al": 1, "P": 3}, "electron's_potential_energy_at_the_clean_site_over_the_far_atoms'_eV": 0.91, "nearest_atoms": "3 P at 2.35–2.38 Å", "ang_off_its_site": 0.25, "host_atoms_that_moved_over_0.3_bonds": 0, "Lowdin_charge_e": 0.86, "moment_added_to_the_cell_muB": 4.0, "guest's_Hirshfeld_moment_muB": 3.58, "charge_correction_eV": 0.08, "atoms": ["Cr 0.00 0.00 0.00", "P 2.19 -0.85 -0.01", "P -1.96 -0.82 1.01", "P 0.12 2.31 0.55", "Al 0.21 0.17 -3.13", "Al -3.06 -0.05 -0.95", "P -1.85 -0.86 -2.85", "Al -0.99 3.17 -1.31", "Al 1.88 -3.21 -0.28", "Al 3.17 -0.05 2.06", "Al -1.64 -3.18 1.26", "Al 3.35 -0.07 -1.88", "Al 2.33 3.10 0.37", "P -0.42 -3.94 -0.61", "P -3.17 2.31 -1.18", "P 0.15 2.46 -3.29", "Al -0.99 3.12 2.49", "Al -3.11 -0.05 2.88"]}, "in_the_perfect_crystal": {"nearest_atoms": "4 P at 2.36–2.37 Å", "ang_off_its_site": 0.11, "host_atoms_that_moved_over_0.3_bonds": 0, "Lowdin_charge_e": 0.93, "moment_added_to_the_cell_muB": 3.0, "guest's_Hirshfeld_moment_muB": 2.92, "relaxation_volume_from_the_cell's_pressure_ang3": -0.2, "atoms": ["Cr 0.00 0.00 0.00", "P -0.09 2.35 -0.17", "P 1.03 -0.78 -1.99", "P -2.23 -0.78 -0.11", "P 1.10 -0.90 1.90", "Al -0.04 -0.05 3.79", "Al 3.31 -0.05 1.86", "Al -1.17 3.12 1.82", "Al 2.17 3.12 -0.11", "Al -3.38 -0.02 1.84", "Al 3.29 -0.02 -2.01", "Al 1.06 -3.17 -2.00", "Al -2.26 -3.17 -0.08", "Al 1.09 -3.25 1.88", "Al -0.06 -0.01 -3.95", "Al -3.39 -0.01 -2.03", "Al -1.19 3.18 -2.08"]}}, "notes_on_the_results": {"doubts": ["In HSE06 the clean cell would itself take up charge at that Fermi level, so the neutral line isn't the true reference there."]}, "run_times": ["r²SCAN relaxation of the host alone in the dipole's cell, with a search for lower electronic states, in our DFT code (576 atoms): 26 s on one H100.", "a search of a defect's sites and shapes, with the learned potential PET-OMat, 2 runs (576 atoms): 148 to 209 s each on 16 vCPUs (AMD EPYC 9755).", "r²SCAN relaxation of the defect in the dipole's cell, with a search for lower electronic states, in our DFT code, 22 runs (576 atoms): 45 to 164 s each on one H100.", "relaxations with a learned potential, and not DFT, 9 runs (576 atoms): 4 to 13 s each on one shared H100.", "r²SCAN relaxation of the host after the guest has left, in the dipole's cell, with a search for lower electronic states, in our DFT code, 2 runs (576 atoms): 35 to 37 s each on one H100.", "HSE06 single point of the defect in the dipole's cell, with a search for lower electronic states, in our DFT code, 7 runs (576 atoms): 143 to 283 s each on one H100.", "HSE06 single point of the host alone in the dipole's cell, with a search for lower electronic states, in our DFT code (576 atoms): 45 s on one H100.", "r²SCAN relaxation of carriers that the clean core traps, in the dipole's cell, with a search for lower electronic states, in our DFT code, 2 runs (576 atoms): 24 to 43 s each on one H100.", "HSE06 single point of carriers that the clean core traps, in the dipole's cell, with a search for lower electronic states, in our DFT code (576 atoms): 45 s on one H100.", "dielectric-dependent r²SCAN hybrid single point of the defect in the dipole's cell, with a search for lower electronic states, in our DFT code (576 atoms): 189 s on one H100.", "dielectric-dependent r²SCAN hybrid single point of the host alone in the dipole's cell, with a search for lower electronic states, in our DFT code (576 atoms): 65 s on one H100.", "r²SCAN relaxation of the host alone in the perfect supercell, with a search for lower electronic states, in our DFT code (576 atoms): 24 s on one H100.", "r²SCAN relaxation of the defect in the perfect supercell, with a search for lower electronic states, in our DFT code, 4 runs (576 atoms): 43 to 109 s each on one H100.", "HSE06 single point of the defect in the perfect supercell, with a search for lower electronic states, in our DFT code, 4 runs (576 atoms): 64 to 228 s each on one H100.", "HSE06 single point of the host alone in the perfect supercell, with a search for lower electronic states, in our DFT code (576 atoms): 44 s on one H100.", "dielectric-dependent r²SCAN hybrid single point of the defect in the perfect supercell, with a search for lower electronic states, in our DFT code (576 atoms): 221 s on one H100.", "dielectric-dependent r²SCAN hybrid single point of the host alone in the perfect supercell, with a search for lower electronic states, in our DFT code (576 atoms): 68 s on one H100."]}